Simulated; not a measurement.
{"formula": "CuGaSe2", "space_group": "I-42d", "property": "surface energy and band edges", "of": {"face": "(1 0 2)", "termination": "CuGaSe2, with CuGaSe2 at 1.97 Å beneath it as cut"}, "method": {"name": "r²SCAN on a slab, with HSE06 for the band edges that are marked so", "program": "dft", "known_error": "In our tests on ten faces, ionisation energies were on average 0.4 eV off in HSE06 and 0.8 in r²SCAN, and up to 1.1 and 1.7 too low (MgO), and seven faces' affinities 0.3 and 0.4 eV off on average, and up to 0.9 and 1.2; the surface energy is untested."}, "notes": ["The cut breaks 4.5 Cu–Se (2.41 Å) and 4.5 Ga–Se (2.43 Å) bonds per nm², for the two new faces together.", "The slab is bare and stoichiometric. A learned potential (PET-OMat) chose its cut and starting positions, from which r²SCAN relaxed it, with its middle held. A reconstruction may have been missed.", "The remaining notes are on the crystal's structure and ground state.", "r²SCAN puts Cu's and Ag's filled d levels too high, so such a compound's gap is typically 0.6 to 1.1 eV too narrow, and can close."], "structure": {"cell": {"a": 5.608, "c": 11.097}, "sites": [["Cu", "4a", 0, 0, 0], ["Ga", "4b", 0, 0, 0.5], ["Se", "8d", 0.2464, 0.25, 0.125]], "relaxed_in": "r²SCAN", "starting_structure": "a measured one from the Crystallography Open Database", "slab": {"atoms": 72, "thickness_A": 17.7, "surface_cell": {"a": 5.61, "b": 15.78, "gamma": 90.0}}}, "values": {"surface_energy_J_per_m2": 0.48, "ionisation_energy_eV": 5.03, "electron_affinity_eV": 4.46, "ionisation_energy_hse06_eV": 5.59, "electron_affinity_hse06_eV": 4.24, "gap_at_face_eV": 0.57, "tensile_surface_stress_averaged_over_directions_N_per_m": 0.4, "outer_atoms_move_out_from_slab_middle_A": {"Se": {"least": 0.01, "greatest": 0.37}, "Cu": -0.51, "Ga": {"least": -0.66, "greatest": -0.52}}}, "measured": ["Measured on CuGaSe2 (I-42d): electron affinity 4 eV."], "ground_state": {"method": "r²SCAN", "program": "dft", "energy_above_hull_meV_per_atom": 0, "magnetic_order": "none"}, "run_times": {"this_property": ["The learned potential PET-OMat, first guess at the structure, which DFT may not use (8 atoms): 9 s on 4 vCPUs (AMD EPYC).", "The learned potential PET-OMat, screening and relaxations of candidate slabs, 3 runs (at most 128 atoms): from 42 s (1 face) to 4.6 min (13 faces) on 16 vCPUs, summing to 6.1 min.", "r²SCAN relaxation in a fixed cell, 6 runs (cell with vacuum): from 1.9 min (24 atoms, 16 k-points, 5 steps) to 11 min (72 atoms, 8 k-points, 4 steps) on 16 vCPUs (AMD EPYC), summing to 38 min.", "r²SCAN single point, 8 runs (cell with vacuum): from 66 s (48 atoms, 6 k-points) to 4.1 min (72 atoms, 10 k-points) on 16 vCPUs, summing to 17 min.", "r²SCAN single point, 5 runs: from 15 s (8 atoms, 175 k-points) to 39 s (24 atoms, 9 k-points, cell with vacuum) on 4 vCPUs (AMD EPYC), summing to 2.4 min.", "r²SCAN single point with band energies, 3 runs (cell with vacuum): from 2.8 min (40 atoms, 25 k-points, bands at 20 k-points) to 16 min (72 atoms, 10 k-points, bands at 18 k-points) on 16 vCPUs (AMD EPYC), summing to 26 min.", "r²SCAN single point with band energies (8 atoms, 5×5×5 k-mesh, bands at 1 k-point): 7 s on 4 vCPUs (AMD EPYC).", "HSE06 single point, 3 runs: from 49 s (8 atoms, 5×5×5 k-mesh) to 7.0 min (24 atoms, 9 k-points, cell with vacuum) on 16 vCPUs (AMD EPYC), summing to 13 min.", "HSE06 single point (48 atoms, 6 k-points, cell with vacuum): 2.8 h on 32 vCPUs (AMD EPYC).", "Together these used 116 vCPU-hours.", "These runs were for 3 cuts of its faces together."]}}